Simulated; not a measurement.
{"formula": "Y2Cu2Au", "space_group": "C2/m", "property": "relaxed structure and formation energy", "method": {"name": "r²SCAN", "program": "our DFT code", "known_error": "On alloys and other crystals with few anions or none in our tests, it missed measured formation enthalpies by 0.05 eV per atom and volumes by 1.5% on average. Its competing phases and elements may have used any of our builds. Put on one zero, their energies agreed within 0.13 meV per atom in nine of ten, but about one magnetic run in fifty ended in another state."}, "notes": ["A learned potential took the relaxation's first steps, and DFT finished it. No distortion of lower symmetry was looked for, except any that an order of spins or orbitals brings, so the crystal may be unstable against one.", "The values with spin–orbit coupling rest on a further run, with no atom moved. All the others leave it out. In our tests on six compounds, our DFT code and VASP differed by 0.01 eV per atom on average in the coupling's effect on the formation energy.", "The hull is built from a list of measured and predicted phases of these elements, in the same method. Most of those were relaxed by a learned potential and then loosely by DFT, which in a few left the potential's cell as it was.", "In our tests the cohesive energies of 22 transition metals missed by 0.4 eV per atom on average, and a compound carries its elements' errors in proportion.", "The states at the Fermi level are averaged over about 0.1 eV.", "A label such as Y1 counts that element's sites, in the structure's order.", "The formation energy is relative to hcp Y (ferromagnetic in r²SCAN, unlike the real metal; the moments lower that metal by about 40 meV per Y atom), fcc Cu and fcc Au.", "Our list of phases has no other structure of this formula, so none was compared."], "structure": {"cell": {"a": 10.338, "b": 4.082, "c": 10.698, "beta": 114.05}, "sites": [["Y", "4i", 0.0132, 0, 0.3396], ["Y", "4i", 0.19, 0, 0.1106], ["Cu", "4i", 0.3687, 0, 0.446], ["Cu", "4i", 0.4751, 0, 0.1061], ["Au", "4i", 0.283, 0, 0.6699]], "relaxed_in": "r²SCAN", "before_relaxation": {"source": "a calculated one from the Alexandria database", "space_group": "C2/m", "cell": {"a": 10.543, "b": 4.121, "c": 10.595, "beta": 114.05}, "sites": [["Y", "4i", 0.0122, 0, 0.3379], ["Y", "4i", 0.1901, 0, 0.1105], ["Cu", "4i", 0.3708, 0, 0.4434], ["Cu", "4i", 0.4726, 0, 0.1071], ["Au", "4i", 0.2831, 0, 0.669]]}}, "values": {"formation_energy_eV_per_atom": -0.452, "energy_above_hull_meV_per_atom": 78, "cohesive_energy_eV_per_atom": 4.34, "band_gap_eV": 0.0, "states_at_fermi_level_per_eV_per_atom": 0.62, "unenhanced_sommerfeld_coefficient_mJ_per_K2_per_mol_of_atoms": 1.47, "density_g_per_cm3": 8.09, "volume_Å3_per_atom": 20.61, "magnetic_order": "none", "formation_energy_with_spin_orbit_eV_per_atom": -0.469, "band_gap_with_spin_orbit_eV": 0.0, "states_at_fermi_level_with_spin_orbit_per_eV_per_atom": 0.63, "dimensions_of_bonding": 3, "is_polar": false, "nearest_neighbours_Å": {"Cu–Cu": 2.48, "Cu–Au": 2.56, "Y–Cu": 2.94}, "neighbours": {"Y1": "7 Cu at 2.94 to 3.37 Å, 3 Au (2 at 2.96 and 1 at 3.02 Å) and 2 Y at 3.55 and 3.60 Å [1 more Au at 3.50 Å]", "Y2": "6 Cu at 2.97 to 3.30 Å, 2 Au at 3.04 Å and 4 Y (1 at 3.60, 1 at 3.67 and 2 at 3.70 Å)", "Cu1": "1 Cu at 2.48 Å, 3 Au (2 at 2.56 and 1 at 2.87 Å) and 6 Y at 2.94 to 3.37 Å", "Cu2": "1 Cu at 2.52 Å, 1 Au at 2.67 Å and 7 Y at 2.97 to 3.12 Å", "Au": "4 Cu (2 at 2.56, 1 at 2.67 and 1 at 2.87 Å) and 5 Y (2 at 2.96, 1 at 3.02 and 2 at 3.04 Å)"}, "shortest_distances_of_other_pairs_Å": {"Au–Au": 3.98}, "lowest_mixture_of_other_formulas": [{"formula": "YCu2", "space_group": "Imma", "share_of_atoms": 0.6, "formation_energy_eV_per_atom": -0.244, "structure_is_from": "the Materials Project"}, {"formula": "YAu", "space_group": "Cmcm", "share_of_atoms": 0.4, "formation_energy_eV_per_atom": -0.957, "structure_is_from": "the Materials Project"}], "energy_above_that_mixture_meV_per_atom": 78}, "notes_on_the_results": {"notes": ["No lower state came from starting with parallel or opposed spins."]}, "run_times": {"relaxation_and_ground_state": ["The learned potential PET-MAD, first guess at the structure, which DFT may not use (10 atoms): 21 s on 4 vCPUs (Intel Xeon).", "Our DFT code, r²SCAN single point, 3 runs (10 atoms): from 11 s (180 k-points, light settings) to 24 s (48 k-points, spin-polarised) on 4 vCPUs (Intel Xeon), summing to 47 s.", "Our DFT code, r²SCAN single point, 9 runs: from 11 s (10 atoms, 180 k-points, spin-polarised, light settings) to 26 s (20 atoms, 81 k-points, spin-polarised, light settings) on 16 vCPUs (Intel Xeon), summing to 2.6 min.", "Our DFT code, r²SCAN relaxation (10 atoms, 240 k-points, 8 steps): 50 s on 16 vCPUs (AMD EPYC).", "Our DFT code, r²SCAN single point with band energies (10 atoms, 240 k-points, bands at 282 k-points): 20 s on 16 vCPUs (Intel Xeon).", "Our DFT code, r²SCAN single point with density of states (10 atoms, 120 k-points, 960-point k-mesh for the density of states): 12 s on 16 vCPUs (AMD EPYC).", "Our DFT code, r²SCAN+SOC single point with density of states (10 atoms, 120 k-points, 960-point k-mesh for the density of states): 40 s on 16 vCPUs (Intel Xeon).", "Together these used 79 vCPU-minutes."]}}